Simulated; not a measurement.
{"formula": "Zr6RhTe2", "space_group": "P-62m", "property": "orbital make-up of the electronic states", "method": {"name": "r²SCAN, with Löwdin's projections of the states", "program": "our DFT code", "known_error": "In our tests on 61 crystals, our DFT code and VASP agreed within 0.05 eV on a centre and 1 point on a share nine times in ten, but another choice of orbitals often changes a share by 10 to 60% of itself, and typically moves a centre by 0.1 eV, or by 0.3 for an early metal's d and 0.7 for a metal's p."}, "notes": ["Our DFT code projects the states on free atoms' orbitals, made orthogonal by Löwdin's method, and our own script averages over energy, so counts and shares are approximate.", "A shell's centre is the mean energy of the middle 80% of its filled states, over all its element's atoms, and its marks are the means around their 10% and 90% points. Its count includes its share of the bonds, so a formally empty shell has one too.", "Energies are from the Fermi level, and states are counted down to −12 eV, or −17 for Zr 4d, Te 5s and Te 5p. A shell may have gaps between its marks, so its centre is a mean and needn't be a level. Weight in a distant band can pull a mark far out, and the centre too.", "Densities of states are of both spins, and are converged to about 5%, except beside narrow peaks and in dips. Those at the Fermi level are averaged over about 0.1 eV, so beside a steep edge they take in its tail.", "The rest of the states lies in shells that aren't named, such as most elements' outer s, or in no orbital, as between the atoms. Most metals' empty p shells aren't projected on, so their neighbours' counts and shares take in part of that weight.", "These states are calculated without spin–orbit coupling, which would split Te 5p."], "values": {"filled_shells": {"Zr 4d": {"electrons_per_atom": 3.2, "centre_eV": -1.92, "lower_mark_eV": -5.1, "upper_mark_eV": -0.4}, "Rh 4d": {"electrons_per_atom": 8.2, "centre_eV": -3.3, "lower_mark_eV": -3.8, "upper_mark_eV": -1.9}, "Te 5s": {"electrons_per_atom": 1.6, "centre_eV": -13.17, "lower_mark_eV": -13.6, "upper_mark_eV": -11.4}, "Te 5p": {"electrons_per_atom": 4.2, "centre_eV": -5.13, "lower_mark_eV": -6.3, "upper_mark_eV": -3.0}}, "states_at_the_fermi_level_per_eV_per_atom": 0.6, "mean_states_per_eV_per_atom_in_ranges_from_the_fermi_level": {"−1.5 to 0 eV": 0.92, "−0.3 to 0 eV": 0.7, "0 to 0.3 eV": 0.55, "0 to 1.5 eV": 0.83}, "shares_at_the_fermi_level_percent": {"Zr 4d": 85, "Rh 4d": 5, "Te 5p": 1, "the rest": 8}, "states_at_the_fermi_level_per_eV_per_atom_of_its_element": {"Zr 4d": 0.77, "Rh 4d": 0.25, "Te 5s": 0.009, "Te 5p": 0.04}}, "structure": {"cell": {"a": 7.829, "c": 3.682}, "sites": [["Zr", "3f", 0.4083, 0, 0], ["Zr", "3g", 0.7538, 0, 0.5], ["Rh", "1a", 0, 0, 0], ["Te", "2d", "1/3", "2/3", 0.5]], "relaxed_in": "r²SCAN", "starting_structure": "a calculated one, made by putting other elements into a structure from the Materials Project or the Crystallography Open Database and relaxing it with the learned potential PET-OMat"}, "ground_state": {"method": "r²SCAN", "program": "our DFT code", "energy_above_hull_meV_per_atom": 0, "magnetic_order": "none"}, "notes_on_the_results": {"notes": ["Within 1.5 eV of the Fermi level the density of states, per eV and atom and averaged over about 0.1 eV, is highest (1.39) at +1.40 eV. Within 1.5 eV of the Fermi level it is lowest (0.54) at +0.15 eV."]}, "run_times": {"this_property": ["Our DFT code, r²SCAN single point with density of states (9 atoms, 360 k-points, 1,800-point k-mesh for the density of states): 27 s on 16 vCPUs (AMD EPYC)."]}}